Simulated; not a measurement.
{"formula": "InO(OH)", "space_group": "Pmn2_1", "property": "refractive index and optical absorption", "method": {"name": "r²SCAN by independent particles, moved to HSE06's gap, without excitons, local fields, phonons or spin–orbit coupling", "program": "dft", "known_error": "In our tests on 54 crystals with direct gaps over 1.2 eV, it missed the refractive index measured below the gap by 3% on average, while Abbe numbers were about a quarter too high, and absorption near the edge was often only half the measured."}, "notes": ["The onsets share the error of HSE06's gap. In our tests on 31 oxides and halides of Zn, Cd, Ga, In, Ge, Sn or Sb, HSE06's gap was nearly always narrower than the measured one, by 0.55 eV on average.", "The remaining notes are on the crystal's structure and ground state.", "The gap in r²SCAN is typically 20 to 30% too narrow, by our tests."], "values": {"refractive_index_at_long_wavelengths": 1.89, "electronic_permittivity": 3.56, "refractive_index_at_589_nm": 1.93, "refractive_index_at_589_nm_by_polarisation": {"along a": 1.93, "along b": 1.92, "along c": 1.93}, "birefringence_at_long_wavelengths": 0.011, "birefringence_at_589_nm": 0.012, "abbe_number": 31, "onset_of_direct_absorption_at_1_per_μm_eV": 3.65, "onset_above_band_gap_eV": 0.12, "onset_of_direct_absorption_at_10_per_μm_eV": 4.84, "direct_absorption_at_589_nm_per_μm": 0, "efficiency_of_an_ideal_solar_cell_0.5_μm_thick_by_direct_absorption_percent": 0.7}, "structure": {"cell": {"a": 3.294, "b": 4.604, "c": 5.294}, "sites": [["In", "2a", 0, 0.2261, 0], ["O", "2a", 0, 0.0217, 0.3614], ["O", "2a", 0, 0.4842, 0.6377], ["H", "2a", 0, 0.3065, 0.5227]], "relaxed_in": "r²SCAN", "starting_structure": "a measured one from the Crystallography Open Database"}, "measured": ["The measured optical gap is 3.7 eV, at an unstated temperature, by diffuse reflectance, on a powder, taken here to be of the form with space group Pmn2_1 (Nekouei et al., Chemical Engineering Journal, 2022).", "A measured optical gap includes the effect of vibrations, which usually narrow it, by as much as 1 eV in the widest gaps. The exciton's binding lowers it too, and only some calculations include that. It can lie above a calculated one where the gap is indirect or forbidden, or where it is read from a Tauc plot, which depends on the kind of transition that is assumed."], "ground_state": {"method": "r²SCAN", "program": "dft", "energy_above_hull_meV_per_atom": 0, "magnetic_order": "none"}, "notes_on_the_results": {"notes": ["Every transition is moved up by 0.98 eV, which makes the least direct gap 3.53 eV, as in HSE06. That is also its band gap.", "The transition across r²SCAN's least direct gap, at Γ, is allowed: its Kane energy 2|p|²/m is 1.24 eV, as a mean over polarisations (0.00 along a, 0.00 along b and 3.7 along c).", "Some polarisation reaches 1 per μm at 3.55 eV, and at 3.92 eV all of them do, a spread of 0.37 eV. By axis, it is first reached at 3.71 eV along a, 3.92 eV along b and 3.55 eV along c.", "Up to 11 eV, the mean ε₂, smoothed, has a peak of 4.4 at 10.5 eV."]}, "run_times": {"this_property": ["HSE06 single point with band energies (8 atoms, 175 k-points, bands at 7 k-points): 11 s on 16 vCPUs (AMD EPYC).", "r²SCAN single point with independent-particle optics, 2 runs (8 atoms, 192 k-points): 6 s (1 k-point for the optics, 13 empty bands) and 85 s (21 empty bands) on 4 vCPUs (AMD EPYC).", "Together these used 9.0 vCPU-minutes."]}}